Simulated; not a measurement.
{"formula": "InGa3Sb4", "space_group": "P-43m", "property": "vacancy", "of": {"defect": "Sb vacancy", "charge": 0}, "method": {"name": "r²SCAN+rVV10 supercell, relaxed in a fixed cell", "program": "dft", "known_error": "In 25 pure metals the vacancy's energy was 0.3 eV from the measured one on average and up to 1.1 eV off, and five vacancies other than O's in compounds with a gap were 0.2 to 1.1 eV too low; no alloy or metallic compound was checked, and of magnetic compounds only two oxides, whose O vacancies were 0.3 and 0.9 eV too high."}, "notes": ["It is in a supercell of 64 atoms that repeats every 12.4 Å.", "In the compound the chemical potential of Sb is at most its element's, and wherever it is lower, the vacancy costs less by as much.", "This functional tends to spread holes that may really be localised, with a distortion and a deep level, and no starting structure was made to localise one.", "Only the neutral defect was calculated, though in a crystal with a gap a charged one may cost less.", "The values leave out spin–orbit coupling.", "The remaining notes are on the crystal's structure and ground state.", "With spin–orbit coupling a gap in r²SCAN+rVV10 is usually too narrow, so it needn't be nearer the real one than the gap without."], "caution": "The crystal's structure or ground state is in some doubt; see the notes after the results.", "values": {"formation_energy_with_its_atom_put_in_its_element_eV": 2.69, "the_same_with_no_atom_moved_eV": 3.47, "element_as": "rhombohedral Sb (space group R-3m)", "change_of_net_moment_muB": null}, "structure": {"cell": {"a": 6.211}, "sites": [["In", "1a", 0, 0, 0], ["Ga", "3c", 0, 0.5, 0.5], ["Sb", "4e", 0.2583, 0.2583, 0.2583]], "relaxed_in": "r²SCAN+rVV10", "starting_structure": "an ordered model of a disordered alloy, made by putting other elements into a structure from the Materials Project or the Crystallography Open Database and relaxing it with the learned potential PET-OMat"}, "ground_state": {"method": "r²SCAN+rVV10", "program": "dft", "energy_above_hull_meV_per_atom": 14, "magnetic_order": "none"}, "notes_on_the_results": {"notes": ["Relaxing moves the nearest atoms: 3 Ga by 0.20 Å inwards on average; 1 In by 1.56 Å inwards. The distances that shorten by 0.4 Å or more, to under 3.6 Å, are 3 Ga–In from 4.39 to 2.99 Å.", "It has no moment in this cell, where both spins share an odd number of electrons equally, though a lone vacancy would have at least one unpaired. The crystal's gap in r²SCAN+rVV10 is 0.19 eV, and the vacancy leaves 1.0 holes in the valence band or near it. Its filled levels lie in the valence band or near it, so any electrons that it frees lie that low, which doesn't rule out a deep donor. Electrons or holes crowd the band of so small a cell, and an estimate of that, 0.15 eV, has been taken off the energy. Even so, the vacancy's energy can lie 0.5 eV from a lone one's.", "The final run's finer k-points raised the vacancy's energy by 0.13 eV, which is included. A learned potential (PET-OMat) gave DFT its first guess, and found no other low minimum by pushing the atoms around this vacancy. From the undistorted crystal, DFT reached the same energy.", "The remaining notes are on the crystal's structure and ground state.", "In r²SCAN+rVV10, a gap as narrow as this crystal's is often half the real one, or less."]}, "run_times": {"this_property": ["The learned potential PET-OMat, relaxations of a supercell with a vacancy (63 atoms, 1 defect position): 49 s on 16 vCPUs (AMD EPYC).", "r²SCAN+rVV10 relaxation in a fixed cell, 3 runs (2×2×2 k-mesh): from 41 s (64 atoms, 6 steps) to 89 s (63 atoms, 13 steps) on 16 vCPUs (AMD EPYC), summing to 3.0 min.", "r²SCAN+rVV10 single point, 6 runs (63 atoms): from 18 s (2×2×2 k-mesh) to 63 s (3×3×3 k-mesh) on 16 vCPUs (AMD EPYC), summing to 4.5 min.", "r²SCAN+rVV10 single point, 2 runs (8 atoms): 12 s (4×4×4 k-mesh) and 13 s (6×6×6 k-mesh) on 4 vCPUs (AMD EPYC).", "Together these used 2.2 vCPU-hours.", "Its runs, timed or not, include those on the perfect crystal, but not any shared ones behind its element's energy."]}}